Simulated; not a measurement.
{"formula": "LaMgAuGa2", "space_group": "Imm2", "property": "optical response and colour of a metal", "method": {"name": "r²SCAN", "program": "dft", "known_error": "In our tests on 21 metals, its reflectance near 633 nm missed the measured one by 4 percentage points in the median, but by 19 to 28 in copper, TiN and AuAl₂, and in an earlier test by 38 in VN."}, "notes": ["The spectrum is that of independent particles, without local fields or spin–orbit coupling. The free electrons' damping isn't calculated, but taken as 0.1 eV. The transitions between bands are smeared by 0.1 eV, and their lifetimes, which would smooth peaks and dips, are left out.", "A reflectance is a flat surface's at normal incidence, and the colour is that of its mirror reflection in daylight. They and ε are means over polarisations. The film is free-standing and has that mean ε, and the sunlight is AM1.5G. The sphere is far smaller than the wavelength, and a value for a range is a mean over photon energy. The dip is the lowest clear local minimum from 390 to 750 nm, and its place is only rough.", "r²SCAN puts the filled d bands of Au too high, so any transitions from them begin too low, in a true metal by some tenths of an eV. r²SCAN misplaces the f levels of La, so the transitions from or to them are unreliable.", "The lowest plasmon is taken as the first energy at which ε₁ rises through zero with an ε₂ under 2, or under 5 if that zero is sharp. The strongest peak of energy loss can lie far higher. Over 8 eV ε₁ often grazes zero, so the plasmon can be many eV wide, and another zero could have counted. Its energy hasn't been tested against measurement."], "values": {"unscreened_plasma_energy_of_free_electrons_eV": 4.41, "least_unscreened_plasma_energy_over_polarisations_eV": 4.04, "polarisation_of_plasmon_and_onset": "along a", "lowest_plasmon_eV": 12.55, "interband_onset_eV": null, "reflectance_percent": {"450 nm": 56, "550 nm": 55, "633 nm": 60, "650 nm": 60}, "permittivity_at_633_nm": {"ε1": -3.3, "ε2": 25}, "dip_in_reflectance": {"wavelength_nm": 400, "reflectance_percent": 53}, "interband_ε2": {"0.5 eV": 31, "0.75 eV": 29, "1 eV": 34, "1.25 eV": 27, "1.5 eV": 21, "2 eV": 24, "3 eV": 14, "5 eV": 6.4}, "plasmonic_quality_−ε1/ε2_at_633_nm": 0.13, "colour_CIELAB": {"L*": 79, "a*": 3, "b*": 1, "C*": 4}, "sunlight_absorbed_by_an_opaque_piece_percent": 42, "daylight_through_a_10_nm_film_percent": 22, "width_of_hyperbolic_range_eV": 0.0, "absorption_of_a_small_sphere_in_water_um2_per_um3": {"400 to 700 nm": 15, "700 to 1350 nm": 5.2}, "mean_interband_ε2_from_800_to_2500_nm": 29}, "structure": {"cell": {"a": 4.268, "b": 4.392, "c": 11.463}, "sites": [["La", "2a", 0, 0, 0], ["Mg", "2b", 0, 0.5, 0.2573], ["Au", "2a", 0, 0, 0.6209], ["Ga", "2a", 0, 0, 0.3975], ["Ga", "2b", 0, 0.5, 0.7571]], "relaxed_in": "r²SCAN", "starting_structure": "a calculated one from the Alexandria database"}, "ground_state": {"method": "r²SCAN", "program": "dft", "energy_above_hull_meV_per_atom": 40, "magnetic_order": "none"}, "notes_on_the_results": {"notes": ["The free electrons' plasma energy is 4.41 eV (4.7 along a, 4.5 along b and 4.0 along c). The plasmon is given for light polarised along a, where the crystal conducts best. That polarisation's ε₁ first rises through zero at 0.80 eV, but with an ε₂ of 25 that is too damped to count as a plasmon. The lowest zero that is sharp, or has little loss, is the plasmon at 12.55 eV.", "Up to 8 eV, the mean ε₂ of the transitions between bands has local peaks of 34 at 1.0 eV and 28 at 1.8 eV. For light polarised along a, the ε₂ of the transitions between bands is already over 1 at 0.3 eV, the lowest energy that is looked at, so no onset is given. A clear window, in which it stays under 1 just above the plasmon, is looked for only where the plasmon lies under 5 eV.", "At 633 nm, depending on the polarisation, it reflects 63% along a, 56% along b and 61% along c, a contrast of 7 points.", "The absorption of a small sphere of it in water has no strong, clear peak between 0.5 and 5 eV, but rises to 79 μm² per μm³ by 5 eV. The sphere's plasmon needs ε₁ near −3.5 and a small ε₂.", "From 1.26 eV to 1.53 eV, ε₁ is negative for one polarisation and positive for another, and that is the widest of several such stretches. But to count as hyperbolic it has to be larger in size than ε₂ in both, and no such range is 0.05 eV wide. Within that stretch it comes nearest at 1.38 eV, where ε is 3.6 + 18i along a, −4.6 + 24i along b and −0.57 + 30i along c."]}, "run_times": {"this_property": ["r²SCAN single point with independent-particle optics (5 atoms, 576 k-points, 78 bands, k·p interpolation between the k-points): 74 s on 4 vCPUs (AMD EPYC)."]}}